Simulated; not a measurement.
{"formula": "AuNbSe2", "space_group": "P6_3/mmc", "property": "plasma frequency and Fermi velocity", "method": {"name": "r²SCAN", "program": "The DFT code and BoltzTraP2 26.3.1", "known_error": "In our tests on 28 metals, its plasma frequencies missed the measured ones by 13% in the median and were mostly too high, most of all in the magnets Fe and FeSn, at 1.7 and 2.6 times the measured."}, "notes": ["BoltzTraP2 interpolated the bands from 1764 irreducible k-points. The sums over the Fermi surface are at 300 K, without spin–orbit coupling. The plasma frequency is Drude's, unscreened. All electrons are taken to have one mean free path λ, which isn't calculated. Correlations that make electrons heavier are left out."], "caution": "Some of these results are doubtful; see the notes after them.", "structure": {"cell": {"a": 3.486, "c": 16.28}, "sites": [["Au", "2a", 0, 0, 0], ["Nb", "2c", "1/3", "2/3", 0.25], ["Se", "4e", 0, 0, 0.1499]], "relaxed_in": "r²SCAN", "starting_structure": "a calculated one from the Alexandria database"}, "values": {"plasma_frequency_eV": 0.98, "rms_fermi_velocity_1e5_m_per_s": 2.7, "resistivity_times_mean_free_path_1e-16_ohm_m2": 152}, "ground_state": {"method": "r²SCAN", "program": "dft", "energy_above_hull_meV_per_atom": 64, "magnetic_order": "none"}, "notes_on_the_results": {"notes": ["On their own k-mesh, these sums have 0.11 states per eV and atom at the Fermi level.", "The resistivity times λ is 135 × 10⁻¹⁶ Ω m² in the ab plane and 204 along c, with a harmonic mean of 152.", "In this method it has few carriers, whose number rests on a slight overlap of the bands, so these figures are only rough.", "The remaining notes are on the crystal's structure and ground state.", "The ground state's bands, in r²SCAN, touch or overlap only slightly, and that functional can close a real gap."]}, "run_times": {"this_property": ["r²SCAN single point with band energies, 2 runs (8 atoms, 363 k-points): 10 s (bands at 42 k-points) and 14 s (bands at 120 k-points) on 4 vCPUs (AMD EPYC).", "r²SCAN single point with band energies, 8 runs (8 atoms, 363 k-points): from 9 s (bands at 280 k-points) to 23 s (bands at 882 k-points) on 16 vCPUs (AMD EPYC), summing to 1.9 min.", "BoltzTraP2, band interpolation and Boltzmann transport, 5 runs (8 atoms, 3 bands): from 2 s (42 irreducible k-points) to 23 s (1,764 irreducible k-points) on 4 vCPUs (Intel Xeon), summing to 36 s.", "Together these used 35 vCPU-minutes."]}}